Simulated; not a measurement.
{"material": "amorphous La₀.₉Mg₀.₁O₁.₄₅ on 4H-SiC", "family": "amorphous insulators on GaN and silicon carbide", "design": {"channel": "4H-SiC", "host": "La", "guest": "Mg", "share": 0.1, "nitrogen": 0}, "what": "one cell of amorphous La₀.₉Mg₀.₁O₁.₄₅", "formula": "La34Mg4O55", "method": "Quenched from the melt with the learned potential PET-MAD, which also gave the vibrations, and relaxed with its cell in r²SCAN (our DFT code). The gap with vibrations is from one snapshot, so its difference from the gap at rest is noisy. A gap is at Γ. It passes over one filled level for every 20 anions, and up to as many empty ones that are spread over fewer than ten atoms. The optical permittivity is from r²SCAN in VASP.", "check_against_measurements": {"summary": "Barriers for holes were compared with 18 photoemission values from three groups, mostly of simple oxides on GaN. A change of insulator within one group's values was 0.63 eV off, against 1.03 eV for predicting no change, but among the metal oxides alone it was hardly better than predicting no change. Barriers for electrons failed the same check (1.6 eV off, no better than no change), and oxynitrides, the interface's own dipole and the other properties are unchecked.", "properties": {"barrier for holes": {"bar": "missed, with an error in a change of 0.63 eV, where 0.5 was allowed and predicting no change gives 1.03", "least_change_taken_as_resolved": "0.65 eV"}}, "failed": {"barrier for electrons": "an error in a change of 1.63 eV, against a bar of 0.50 and 1.60 for predicting no change"}}, "known_limit": "Against 12 measured cases on GaN and SiC, ten of this method's conduction edges were within about 0.8 eV, as often high as low. MgO's was about 3 eV too low, and that of an oxide of Al and Ti 1.5 eV too high. So a change in the barrier for electrons between insulators was no better than predicting none.", "caveats": ["By our own rule, a cell is partly crystallised if its cations' strongest Bragg peak is over half a perfect crystal's. Glassy ones have 0.15 to 0.4 of it, and some lie between.", "The hybrid's gaps of these glasses can miss those of real films by about 2 eV either way. Silica's is 9.9 eV against a measured 8.9 (Afanas'ev and Stesmans, 2000), and MgO's barriers on GaN are 2.3 eV for holes and 0.1 for electrons, against a measured 1.2 and 2.8 (Supardan and colleagues, 2019)."], "quench_ps": 14.4, "partly_crystallised": false, "density_g_cm3": 5.771, "optical_permittivity_zz": 4.041, "gap_ev": {"r2scan": 3.694, "hse06": 4.68, "dielectric_dependent_pbe0": 5.391, "dielectric_dependent_pbe0_with_vibrations": 5.262}, "cations": {"La": {"anions_around": 6.029, "median_bond_angstrom": 2.445}, "Mg": {"anions_around": 4.25, "median_bond_angstrom": 1.988}}, "largest_force_left_ev_angstrom": 0.032, "structure_from_learned_potential": {"lattice_angstrom": [[11.72, 0.0, 0.0], [0.0, 11.72, 0.0], [0.0, 0.0, 11.72]], "sites_fractional": [["O", 0.3334, 0.6802, 0.2283], ["La", 0.6653, 0.528, 0.0321], ["La", 0.3579, 0.5795, 0.0255], ["O", 0.2364, 0.8752, 0.5845], ["O", 0.771, 0.2421, 0.6728], ["Mg", 0.2363, 0.1798, 0.7412], ["O", 0.3429, 0.1142, 0.6267], ["O", 0.7261, 0.8554, 0.8576], ["La", 0.7561, 0.4294, 0.748], ["La", 0.2244, 0.2593, 0.0983], ["La", 0.8646, 0.7312, 0.782], ["La", 0.903, 0.7568, 0.2461], ["Mg", 0.4526, 0.0868, 0.7684], ["O", 0.8535, 0.0056, 0.6127], ["O", 0.1006, 0.3827, 0.2033], ["La", 0.2496, 0.7772, 0.4115], ["La", 0.088, 0.0045, 0.2305], ["La", 0.5137, 0.7559, 0.2358], ["O", 0.4927, 0.4634, 0.6434], ["O", 0.6396, 0.5885, 0.832], ["O", 0.9917, 0.882, 0.0939], ["O", 0.1875, 0.1722, 0.2766], ["O", 0.0536, 0.6383, 0.1869], ["La", 0.0924, 0.7347, 0.0049], ["O", 0.8075, 0.6011, 0.1567], ["La", 0.4463, 0.9238, 0.5737], ["La", 0.5348, 0.2546, 0.0075], ["La", 0.7679, 0.487, 0.3301], ["O", 0.4246, 0.9022, 0.3675], ["O", 0.1773, 0.0542, 0.0523], ["Mg", 0.7756, 0.0542, 0.2706], ["O", 0.9339, 0.7852, 0.6013], ["La", 0.9709, 0.584, 0.5504], ["La", 0.7331, 0.0571, 0.7649], ["O", 0.3902, 0.6869, 0.5427], ["La", 0.05, 0.9539, 0.5863], ["O", 0.3005, 0.4043, 0.4222], ["O", 0.8333, 0.6695, 0.4088], ["La", 0.5098, 0.0638, 0.2665], ["O", 0.5102, 0.924, 0.1104], ["O", 0.1436, 0.5985, 0.7045], ["O", 0.0663, 0.8732, 0.3791], ["O", 0.0662, 0.146, 0.4873], ["La", 0.975, 0.2441, 0.6323], ["La", 0.271, 0.2105, 0.4687], ["O", 0.4077, 0.1573, 0.121], ["O", 0.1695, 0.5388, 0.9928], ["O", 0.9463, 0.6038, 0.9109], ["O", 0.6404, 0.3973, 0.4494], ["O", 0.5384, 0.6865, 0.0427], ["La", 0.2463, 0.7673, 0.7573], ["O", 0.9277, 0.405, 0.4569], ["La", 0.2945, 0.5106, 0.591], ["La", 0.8403, 0.2313, 0.0558], ["O", 0.2734, 0.7959, 0.9637], ["O", 0.6807, 0.1192, 0.1433], ["O", 0.3402, 0.4212, 0.1616], ["O", 0.0817, 0.1035, 0.7418], ["O", 0.0505, 0.8437, 0.8261], ["O", 0.1846, 0.3273, 0.6712], ["O", 0.4776, 0.4333, 0.9441], ["La", 0.3601, 0.9887, 0.99], ["La", 0.0343, 0.0219, 0.9167], ["O", 0.6807, 0.0651, 0.4037], ["O", 0.7349, 0.3562, 0.9402], ["La", 0.5446, 0.7655, 0.85], ["La", 0.6278, 0.2141, 0.5215], ["La", 0.9716, 0.4846, 0.0839], ["O", 0.4127, 0.9095, 0.7813], ["La", 0.2039, 0.526, 0.2776], ["O", 0.3899, 0.6349, 0.8164], ["O", 0.5751, 0.5973, 0.3409], ["O", 0.4631, 0.2112, 0.3932], ["La", 0.7728, 0.8656, 0.4989], ["O", 0.5725, 0.0676, 0.6503], ["O", 0.5725, 0.0771, 0.9026], ["La", 0.0, 0.2726, 0.3297], ["O", 0.0264, 0.3014, 0.9786], ["O", 0.9468, 0.4263, 0.7084], ["O", 0.9233, 0.1135, 0.2272], ["Mg", 0.4923, 0.5058, 0.7997], ["O", 0.3391, 0.1599, 0.8737], ["La", 0.4811, 0.403, 0.3094], ["O", 0.8647, 0.3611, 0.2065], ["O", 0.7848, 0.5938, 0.643], ["La", 0.0995, 0.4479, 0.8268], ["O", 0.1578, 0.607, 0.4564], ["O", 0.8428, 0.0673, 0.94], ["La", 0.5886, 0.607, 0.5433], ["O", 0.6187, 0.8081, 0.5967], ["O", 0.7456, 0.8894, 0.2404], ["La", 0.6985, 0.9481, 0.0417], ["O", 0.6076, 0.3891, 0.1614]]}, "structure_after_r2scan": {"lattice_angstrom": [[11.656, 0.007, -0.145], [0.007, 11.688, 0.382], [-0.145, 0.382, 12.052]], "sites_fractional": [["O", 0.3315, 0.6762, 0.2404], ["La", 0.6691, 0.5222, 0.0396], ["La", 0.3556, 0.5745, 0.0331], ["O", 0.2299, 0.8817, 0.5783], ["O", 0.7715, 0.2423, 0.673], ["Mg", 0.2347, 0.1885, 0.7394], ["O", 0.3345, 0.1209, 0.6292], ["O", 0.7245, 0.8572, 0.857], ["La", 0.7342, 0.4201, 0.7412], ["La", 0.2202, 0.2656, 0.11], ["La", 0.831, 0.7133, 0.7798], ["La", 0.9101, 0.7541, 0.2387], ["Mg", 0.451, 0.0812, 0.7598], ["O", 0.8471, 0.0126, 0.6038], ["O", 0.0988, 0.3834, 0.2163], ["La", 0.2438, 0.7787, 0.4202], ["La", 0.0911, 0.997, 0.221], ["La", 0.5088, 0.7521, 0.2381], ["O", 0.5212, 0.4695, 0.6666], ["O", 0.6486, 0.6078, 0.8462], ["O", 0.9964, 0.8829, 0.0814], ["O", 0.1842, 0.1629, 0.2793], ["O", 0.0603, 0.638, 0.1776], ["La", 0.0912, 0.7392, 0.9923], ["O", 0.8113, 0.5993, 0.1597], ["La", 0.4507, 0.9208, 0.5686], ["La", 0.533, 0.2527, 0.9971], ["La", 0.7751, 0.4857, 0.3359], ["O", 0.4164, 0.9026, 0.3638], ["O", 0.1782, 0.0627, 0.0517], ["Mg", 0.7777, 0.0483, 0.2571], ["O", 0.931, 0.7828, 0.6099], ["La", 0.9704, 0.5923, 0.5549], ["La", 0.735, 0.0526, 0.7626], ["O", 0.3866, 0.6887, 0.5537], ["La", 0.0471, 0.9638, 0.6164], ["O", 0.3117, 0.3998, 0.4357], ["O", 0.8461, 0.6646, 0.4061], ["La", 0.5089, 0.0603, 0.2612], ["O", 0.5095, 0.9209, 0.1071], ["O", 0.1524, 0.5983, 0.7061], ["O", 0.0598, 0.856, 0.3575], ["O", 0.0706, 0.1558, 0.4986], ["La", 0.976, 0.2656, 0.6262], ["La", 0.2769, 0.2009, 0.4636], ["O", 0.4055, 0.158, 0.1153], ["O", 0.1677, 0.5405, 0.9868], ["O", 0.9421, 0.6082, 0.9108], ["O", 0.6483, 0.3764, 0.4409], ["O", 0.5364, 0.675, 0.0598], ["La", 0.2509, 0.769, 0.7548], ["O", 0.9349, 0.3972, 0.4578], ["La", 0.2922, 0.5025, 0.5994], ["La", 0.8425, 0.2349, 0.054], ["O", 0.2792, 0.7989, 0.9637], ["O", 0.6799, 0.1194, 0.1324], ["O", 0.3328, 0.4223, 0.1732], ["O", 0.0758, 0.1167, 0.7455], ["O", 0.0649, 0.8666, 0.8176], ["O", 0.1789, 0.3438, 0.688], ["O", 0.471, 0.4363, 0.9468], ["La", 0.3558, 0.9955, 0.9898], ["La", 0.0337, 0.0315, 0.9189], ["O", 0.6898, 0.0513, 0.3885], ["O", 0.7217, 0.3539, 0.9368], ["La", 0.5343, 0.7783, 0.8801], ["La", 0.651, 0.1921, 0.5089], ["La", 0.974, 0.4887, 0.0908], ["O", 0.4154, 0.9043, 0.7679], ["La", 0.2041, 0.5255, 0.291], ["O", 0.3964, 0.6468, 0.8272], ["O", 0.5789, 0.5888, 0.3417], ["O", 0.47, 0.1943, 0.3916], ["La", 0.7854, 0.8678, 0.4861], ["O", 0.5712, 0.0663, 0.6457], ["O", 0.5723, 0.0674, 0.8963], ["La", 0.9965, 0.2606, 0.3299], ["O", 0.0289, 0.3058, 0.9916], ["O", 0.9342, 0.4379, 0.7103], ["O", 0.9269, 0.1089, 0.2219], ["Mg", 0.5009, 0.5243, 0.8106], ["O", 0.3445, 0.1549, 0.8636], ["La", 0.4867, 0.3966, 0.3105], ["O", 0.8596, 0.3586, 0.2054], ["O", 0.7642, 0.5917, 0.6354], ["La", 0.0883, 0.4534, 0.8322], ["O", 0.1583, 0.5989, 0.4645], ["O", 0.8406, 0.0767, 0.9384], ["La", 0.5825, 0.6138, 0.5392], ["O", 0.6215, 0.8125, 0.5638], ["O", 0.7533, 0.8863, 0.2298], ["La", 0.699, 0.9526, 0.0375], ["O", 0.5974, 0.3818, 0.1581]]}, "run_times": ["r²SCAN and HSE06 on the channel's crystal in our DFT code (8 atoms): 8 s on 16 vCPUs (Intel Xeon).", "melt, quench and vibrations of the glass with PET-MAD, 6 runs (93 atoms): 1,306 to 1,490 s each on 4 vCPUs (AMD EPYC, Intel Xeon).", "r²SCAN relaxation of the glass in our DFT code, 6 runs (93 atoms): 139 to 777 s each on 16 vCPUs (AMD EPYC).", "levels of the glass in our DFT code, once with HSE06 and twice with dielectric-dependent PBE0, 6 runs (93 atoms): 249 to 1,548 s each on 16 vCPUs (AMD EPYC, Intel Xeon).", "melt and quench of the insulator on the channel with PET-MAD, 10 runs (268 atoms): 1,002 to 2,963 s each on 16 vCPUs (AMD EPYC).", "r²SCAN relaxation of the stack in our DFT code, 10 runs (364 atoms): 215 to 631 s each on 16 vCPUs (AMD EPYC, Intel Xeon)."]}